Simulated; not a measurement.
{"formula": "ZnSnF6", "space_group": "P-31c", "property": "effective masses", "method": {"name": "r²SCAN without spin–orbit coupling or phonons, as the bare bands' conductivity masses, averaged over each edge's carriers at 300 K", "program": "The DFT code and BoltzTraP2 26.3.1", "known_error": "We have no test on bands as narrow as its holes', whose masses depend strongly on the functional, and whose real carriers often hop as small polarons, while in our tests the electrons' masses of 12 semiconductors were 8% off HSE06's."}, "notes": ["A carrier's mass is the harmonic mean over directions.", "The distance to the next band is the least at one k-point, among the states within 0.1 eV of the edge.", "The remaining notes are on the crystal's structure and ground state.", "The gap of a halide in r²SCAN is typically 25 to 35% too narrow, by our tests."], "caution": "The crystal's structure or ground state is in some doubt; see the notes after the results.", "structure": {"cell": {"a": 5.024, "c": 9.459}, "sites": [["Zn", "2c", "1/3", "2/3", 0.25], ["Sn", "2b", 0, 0, 0], ["F", "12i", 0.0251, 0.3311, 0.1221]], "relaxed_in": "r²SCAN", "starting_structure": "a calculated one from the Alexandria database"}, "values": {"electron_mass_mₑ": 0.52, "electron_masses_by_direction_mₑ": {"in the ab plane": 0.54, "along c": 0.5}, "electron_density_of_states_mass_mₑ": 0.52, "effective_density_of_conduction_states_at_300_K_per_cm3": 9.4e+18, "conduction_bottom_at": "Γ", "distance_to_the_next_conduction_band_eV": 1.55, "hole_mass_mₑ": 5.2, "hole_masses_by_direction_mₑ": {"in the ab plane": 7.7, "along c": 3.1}, "hole_density_of_states_mass_mₑ": 11, "effective_density_of_valence_states_at_300_K_per_cm3": 9.7e+20, "valence_top_at": "Γ", "distance_to_the_next_valence_band_eV": 0.0}, "ground_state": {"method": "r²SCAN", "program": "dft", "energy_above_hull_meV_per_atom": 7, "magnetic_order": "none"}, "notes_on_the_results": {"notes": ["Two bands meet at the valence top, to within 5 meV.", "The remaining notes are on the crystal's structure and ground state.", "The crystal lies 7 meV per atom above another structure of this formula, one from the Materials Project in space group R-3."]}, "run_times": {"this_property": ["r²SCAN single point with band energies (16 atoms, 48 k-points, bands at 40 k-points): 9 s on 4 vCPUs (AMD EPYC).", "r²SCAN single point with band energies, 4 runs (16 atoms, 48 k-points): from 9 s (bands at 169 k-points) to 17 s (bands at 320 k-points) on 16 vCPUs (AMD EPYC), summing to 49 s.", "BoltzTraP2, band interpolation and Boltzmann transport (16 atoms, 5 bands, 335 irreducible k-points): 6 s on 4 vCPUs (AMD EPYC).", "Together these used 14 vCPU-minutes."]}}